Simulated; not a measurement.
{"formula": "YPdIn", "space_group": "P-62m", "property": "optical response and colour of a metal", "method": {"name": "r²SCAN", "program": "dft", "known_error": "In our tests on 21 metals, its reflectance near 633 nm missed the measured one by 4 percentage points in the median, but by 19 to 28 in copper, TiN and AuAl₂, and in an earlier test by 38 in VN."}, "notes": ["The spectrum is that of independent particles, without local fields or spin–orbit coupling. The free electrons' damping isn't calculated, but taken as 0.1 eV. The transitions between bands are smeared by 0.1 eV, and their lifetimes, which would smooth peaks and dips, are left out.", "A reflectance is a flat surface's at normal incidence, and the colour is that of its mirror reflection in daylight. They and ε are means over polarisations. The film is free-standing and has that mean ε, and the sunlight is AM1.5G. The sphere is far smaller than the wavelength, and a value for a range is a mean over photon energy. The dip is the lowest clear local minimum from 390 to 750 nm, and its place is only rough.", "The lowest plasmon is taken as the first energy at which ε₁ rises through zero with an ε₂ under 2, or under 5 if that zero is sharp. The strongest peak of energy loss can lie far higher. Over 8 eV ε₁ often grazes zero, so the plasmon can be many eV wide, and another zero could have counted. Its energy hasn't been tested against measurement."], "caution": "The crystal's structure or ground state is in some doubt; see the notes after the results.", "structure": {"cell": {"a": 7.698, "c": 3.816}, "sites": [["Y", "3f", 0.4078, 0, 0], ["Pd", "1a", 0, 0, 0], ["Pd", "2d", "1/3", "2/3", 0.5], ["In", "3g", 0.7409, 0, 0.5]], "relaxed_in": "r²SCAN", "starting_structure": "a calculated one from the Materials Project"}, "values": {"unscreened_plasma_energy_of_free_electrons_eV": 3.81, "least_unscreened_plasma_energy_over_polarisations_eV": 2.98, "polarisation_of_plasmon_and_onset": "along c", "lowest_plasmon_eV": 11.87, "interband_onset_eV": null, "reflectance_percent": {"450 nm": 50, "550 nm": 49, "633 nm": 47, "650 nm": 49}, "permittivity_at_633_nm": {"ε1": 1.1, "ε2": 15}, "dip_in_reflectance": {"wavelength_nm": 420, "reflectance_percent": 42}, "interband_ε2": {"0.5 eV": 31, "0.75 eV": 27, "1 eV": 29, "1.25 eV": 29, "1.5 eV": 18, "2 eV": 14, "3 eV": 11, "5 eV": 6.8}, "colour_CIELAB": {"L*": 75, "a*": -5, "b*": 0, "C*": 5}, "sunlight_absorbed_by_an_opaque_piece_percent": 45, "daylight_through_a_10_nm_film_percent": 26, "width_of_hyperbolic_range_eV": 0.0, "absorption_of_a_small_sphere_in_water_um2_per_um3": {"400 to 700 nm": 17, "700 to 1350 nm": 6.6}, "mean_interband_ε2_from_800_to_2500_nm": 27}, "ground_state": {"method": "r²SCAN", "program": "dft", "energy_above_hull_meV_per_atom": 0, "magnetic_order": "none"}, "notes_on_the_results": {"notes": ["The DFT code found the electrons' ground state again for the spectrum, with its own PAW datasets, at the structure that an earlier build had relaxed. The spectrum's ε₁ includes, at each photon energy, the part from the empty bands above those that are summed, and from the atoms' cores where their datasets allow that.", "The free electrons' plasma energy is 3.81 eV (3.0 across c and 5.1 along c). The plasmon is given for light polarised along c, where the crystal conducts best. That polarisation's ε₁ first rises through zero at 1.56 eV, but with an ε₂ of 16 that is too damped to count as a plasmon. The lowest zero that is sharp, or has little loss, is the plasmon at 11.87 eV.", "Up to 8 eV, the mean ε₂ of the transitions between bands has local peaks of 35 at 1.1 eV and 20 at 2.3 eV. For light polarised along c, the ε₂ of the transitions between bands is already over 1 at 0.3 eV, the lowest energy that is looked at, so no onset is given. A clear window, in which it stays under 1 just above the plasmon, is looked for only where the plasmon lies under 5 eV.", "At 633 nm, by axis, ε is 2.4 + 15i across c and −1.5 + 15i along c. Depending on the polarisation, it reflects 46% across c and 51% along c, a contrast of 5 points.", "The absorption of a small sphere of it in water has no strong, clear peak between 0.5 and 5 eV, but rises to 82 μm² per μm³ by 5 eV. The sphere's plasmon needs ε₁ near −3.5 and a small ε₂.", "From 0.62 eV to 1.15 eV, ε₁ is negative for one polarisation and positive for another, and that is the widest of several such stretches. But to count as hyperbolic it has to be larger in size than ε₂ in both, and no such range is 0.05 eV wide. Within that stretch it comes nearest at 1.00 eV, where ε is 8.9 + 38i across c and −5.5 + 17i along c.", "The remaining notes are on the crystal's structure and ground state.", "Learned potentials relaxed some other structures of this formula and put them higher, and DFT didn't calculate them, so one may still be lower."]}, "run_times": {"this_property": ["r²SCAN single point with independent-particle optics (9 atoms, 432 k-points, 89 empty bands, k·p interpolation between the k-points): 83 s on 16 vCPUs (Intel Xeon)."]}}